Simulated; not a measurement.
{"formula": "Sb2O(SO4)(TeO3)", "space_group": "P-1", "property": "relaxed structure and formation energy", "method": {"name": "r²SCAN", "program": "our DFT code", "known_error": "On oxides and halides in our tests, it missed measured formation enthalpies by 0.07 eV per atom and volumes by 1% on average. Its competing phases and elements may have used one too. Put on one zero, their energies agreed within 0.13 meV per atom in nine of ten, but about one magnetic run in fifty ended in another state."}, "notes": ["A learned potential took the relaxation's first steps, and DFT finished it. No distortion of lower symmetry was looked for, except any that an order of spins or orbitals brings, so the crystal may be unstable against one.", "The values with spin–orbit coupling rest on a further run, with no atom moved. All the others leave it out. In our tests on six compounds, our DFT code and VASP differed by 0.01 eV per atom on average in the coupling's effect on the formation energy.", "The hull is built from a list of measured and predicted phases of these elements, in the same method. Most of those were relaxed by a learned potential and then loosely by DFT, which in a few left the potential's cell as it was.", "A label such as Sb1 counts that element's sites, in the structure's order.", "Our list of phases has no other structure of this formula, so none was compared.", "The gap in r²SCAN is typically 20 to 30% too narrow, by our tests."], "values": {"formation_energy_eV_per_atom": -1.36, "energy_above_hull_meV_per_atom": 0, "cohesive_energy_eV_per_atom": 4.11, "band_gap_eV": 3.9, "gap_is_direct": false, "least_direct_gap_eV": 4.12, "density_g_per_cm3": 4.78, "volume_Å3_per_atom": 15.39, "magnetic_order": "none", "formation_energy_with_spin_orbit_eV_per_atom": -1.348, "band_gap_with_spin_orbit_eV": 3.84, "least_direct_gap_with_spin_orbit_eV": 4.05, "dimensions_of_bonding": 3, "is_polar": false, "nearest_neighbours_Å": {"S–O": 1.46, "Te–O": 1.89, "Sb–O": 1.96}, "neighbours": {"Sb1": "5 O (4 at 2.00 to 2.30 and 1 at 2.87 Å) [2 more O at 3.05 to 3.07 Å]", "Sb2": "4 O at 1.96 to 2.26 Å [SbO₄, all to one side, with angles of 70 to 140°; 1 more O at 2.91 Å]", "Te": "4 O (3 at 1.89 to 1.93 and 1 at 2.44 Å) [TeO₃ trigonal pyramid]", "S": "4 O at 1.46 to 1.52 Å", "O1": "3 Sb (1 at 2.02, 1 at 2.03 and 1 at 2.16 Å)", "O2": "1 Te at 1.92 Å and 2 Sb at 2.17 and 2.26 Å", "O3 and O8": "1 Te at 1.89 to 1.93 Å and 1 Sb at 1.96 to 2.00 Å (Te–O–Sb 131 to 133°)", "O4": "1 S at 1.52 Å and 1 Sb at 2.30 Å (S–O–Sb 133°)", "O5": "1 S at 1.47 Å", "O6": "1 S at 1.46 Å and 1 Sb at 2.87 Å (S–O–Sb 147°)", "O7": "1 S at 1.49 Å and 1 Te at 2.44 Å (S–O–Te 121°)"}, "shortest_distances_of_other_pairs_Å": {"Sb–Sb": 3.41}, "lowest_mixture_of_other_formulas": [{"formula": "Sb2O2(SO4)", "space_group": "P2_12_12", "share_of_atoms": 0.45, "formation_energy_eV_per_atom": -1.432, "structure_is_by_analogy": true}, {"formula": "Te2SO7", "space_group": "Pmn2_1", "share_of_atoms": 0.333, "formation_energy_eV_per_atom": -1.214, "structure_is_from": "the Materials Project"}, {"formula": "SbO2", "space_group": "C2/c", "share_of_atoms": 0.2, "formation_energy_eV_per_atom": -1.499, "structure_is_from": "the Materials Project"}, {"formula": "Te", "share_of_atoms": 0.017}], "energy_above_that_mixture_meV_per_atom": -11}, "structure": {"cell": {"a": 5.631, "b": 7.328, "c": 9.638, "alpha": 96.9, "beta": 90.74, "gamma": 110.42}, "sites": [["Sb", "2i", 0.1509, 0.1256, 0.1936], ["Sb", "2i", 0.1514, 0.8353, 0.5015], ["Te", "2i", 0.2194, 0.5348, 0.7677], ["S", "2i", 0.3991, 0.7492, 0.1104], ["O", "2i", 0.0555, 0.0337, 0.3819], ["O", "2i", 0.0593, 0.7039, 0.7036], ["O", "2i", 0.1468, 0.3818, 0.5853], ["O", "2i", 0.276, 0.861, 0.2103], ["O", "2i", 0.2671, 0.5385, 0.1165], ["O", "2i", 0.3312, 0.1895, 0.8469], ["O", "2i", 0.3629, 0.7954, 0.9666], ["O", "2i", 0.4685, 0.3117, 0.2973]], "relaxed_in": "r²SCAN", "before_relaxation": {"source": "a calculated one from the Open Quantum Materials Database", "space_group": "P-1", "cell": {"a": 5.541, "b": 7.209, "c": 9.541, "alpha": 96.27, "beta": 90.87, "gamma": 110.47}, "sites": [["Sb", "2i", 0.137, 0.1261, 0.1886], ["Sb", "2i", 0.1582, 0.8339, 0.4996], ["Te", "2i", 0.2281, 0.5279, 0.7685], ["S", "2i", 0.3959, 0.7416, 0.1068], ["O", "2i", 0.0418, 0.0251, 0.3784], ["O", "2i", 0.0592, 0.7007, 0.7039], ["O", "2i", 0.16, 0.385, 0.5797], ["O", "2i", 0.26, 0.8424, 0.2088], ["O", "2i", 0.2726, 0.5232, 0.1059], ["O", "2i", 0.3282, 0.19, 0.8482], ["O", "2i", 0.3596, 0.796, 0.9627], ["O", "2i", 0.4592, 0.3082, 0.3011]]}}, "notes_on_the_results": {"notes": ["Through its 5 O, Sb1 shares an edge with 1 Sb, and corners with 1 Sb (Sb–O–Sb 134°), 2 Te and 2 S. Through its 4 O, Sb2 shares edges with 2 Sb, and corners with 1 Sb (Sb–O–Sb 134°) and 2 Te. Through its 4 O, Te shares corners with 4 Sb and 1 S. Through its 4 O, S shares corners with 2 Sb and 1 Te.", "The formation energy is relative to rhombohedral Sb, trigonal Te, orthorhombic S₈ and O₂ molecules.", "The relaxed crystal is itself among the listed phases, one from OQMD.", "No moments survive from a start with parallel spins.", "The band gap is indirect, from the zone-boundary point k = (0.5, −0.5, 0.5) to the zone-boundary point k = (0.5, 0, −0.5). The least direct gap lies at a point near k = (−0.4, 0.14, 0.41). Here k is in the reciprocal axes of the conventional cell."]}, "run_times": {"relaxation_and_ground_state": ["The learned potential PET-MAD, first guess at the structure, which DFT may not use (24 atoms): 15 s on 4 vCPUs (Intel Xeon).", "Our DFT code, r²SCAN single point, 2 runs (24 atoms): 11 s (24 k-points, spin-polarised) and 15 s (120 k-points) on 16 vCPUs (AMD EPYC).", "Our DFT code, r²SCAN single point (24 atoms, 18 k-points): 11 s on 4 vCPUs (AMD EPYC).", "Our DFT code, r²SCAN relaxation (24 atoms, 24 k-points, 10 steps): 19 s on 16 vCPUs (AMD EPYC).", "Our DFT code, r²SCAN single point with band energies, 3 runs (24 atoms, 24 k-points): from 9 s (bands at 15 k-points) to 17 s (bands at 112 k-points) on 16 vCPUs (AMD EPYC), summing to 40 s.", "Our DFT code, r²SCAN+SOC single point with band energies (24 atoms, 18 k-points, bands at 15 k-points): 28 s on 16 vCPUs (AMD EPYC).", "Together these used 32 vCPU-minutes."]}}